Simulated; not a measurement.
{"formula": "NiTa2O6", "space_group": "P4_2/mnm", "property": "the electronic and static permittivities, Born charges and optical vibrations at Γ", "method": {"name": "the dielectric response, starting from the crystal as relaxed in HSEsol", "program": "our DFT code", "run_in": "HSEsol", "as_run": ["Our DFT code calculated the response to a field and the vibrations at Γ by perturbation theory in HSEsol, for the relaxed crystal, in its magnetic order and averaged over that order's domains. The force constants come from a coarser k-mesh than usual, on which soft polar vibrations come out too soft."], "by_quantity": ["birefringence: HSEsol, of the electrons alone, at long wavelengths; in size", "refractive index: HSEsol, of the electrons alone, at long wavelengths"], "in_general": "Perturbation theory gives the electronic permittivity and, except in most magnets, the Born charges. Where it can't take the ground state's functional, another stands in. Harmonic vibrations give the ions' part. Against measurements, r²SCAN's electronic permittivity was typically 5% off (HSE06's 2%), at worst 31% high or 66% low, and the top frequency 3%. Across 120 crystals, r²SCAN's static permittivity was typically 4% off below 20, and 21% above. Our DFT code gives the electrons' response and force constants. A repeat uses VASP. Our own scripts take slopes where runs give only forces or Berry phases, impose symmetry and sum rules, find the modes, and apply Gonze and Lee's formulas."}, "notes": ["Our DFT code calculated the response to a field and the vibrations at Γ by perturbation theory in HSEsol, for the relaxed crystal, in its magnetic order and averaged over that order's domains. The force constants come from a coarser k-mesh than usual, on which soft polar vibrations come out too soft."], "structure": {"cell": {"a": 4.692, "c": 9.034}, "sites": [["Ni", "2a", 0, 0, 0], ["Ta", "4e", 0, 0, 0.3313], ["O", "4f", 0.3095, 0.3095, 0], ["O", "8j", 0.2975, 0.2975, 0.3263]], "relaxed_in": "HSEsol", "starting_structure": "a measured one from the Crystallography Open Database"}, "values": {"electronic_permittivity": 4.85, "static_permittivity": 27.2, "refractive_index": 2.203, "birefringence": 0.105, "lowest_optical_vibration_at_Γ_in_cm⁻¹": 36, "highest_vibration_at_Γ_without_the_longitudinal_shift_in_cm⁻¹": 913, "highest_vibration_at_Γ_with_the_longitudinal_shift_in_cm⁻¹": 913}, "notes_on_the_results": {"notes": ["Electronic permittivity ε∞, with the ions held: 4.70 in the plane of a and b and 5.17 along c, with a mean of 4.85. Well below the gap and above the vibrations, the mean gives a refractive index of 2.203, and the birefringence is 0.105, with the higher index for a field along c.", "Born charges in e, as means over directions: Ni +2.23 (principal values +1.82, +2.38 and +2.49), Ta +7.23 (principal values +6.08, +7.71 and +7.89), O1 −2.64 (principal values −3.91, −2.82 and −1.20), O2 −2.85 (principal values −5.09, −2.20 and −1.26).", "Static permittivity, with the ions free and the cell held: 25.5 in the plane of a and b and 30.5 along c, with a mean of 27.2. Of the 22.3 that the ions add to the mean, 7.42 comes from the vibration at 295 cm⁻¹ (kinetic energy 75% O and 17% Ni), 4.51 from that at 246 cm⁻¹ (42% Ni, 34% Ta and 24% O) and 3.57 from that at 252 cm⁻¹ (51% O, 35% Ni and 14% Ta). The lowest vibration that adds 0.1 or more is at 199 cm⁻¹ (59% Ni, 25% Ta and 16% O), and adds 2.91. The polar vibrations' mean frequency, weighted by what each adds and taken over inverse squares, is 266 cm⁻¹.", "Optical vibrations at Γ, without the longitudinal shift, run from 36 to 913 cm⁻¹, and number 51. The lowest one's kinetic energy is 99% Ta, and the highest one's 99% O. With the field that a long polar wave brings, the polar vibrations reach 899 cm⁻¹ at most, so the highest frequency is still the 913 of one that isn't polar."]}, "run_times": {"this_calculation": ["Our DFT code, HSEsol DFPT Γ-point phonons with their ground state (36 atoms, 8 k-points, spin-polarised): 87 min on 32 vCPUs (AMD EPYC).", "Our DFT code, HSEsol single point (36 atoms, 12 k-points, spin-polarised): 5.1 min on 16 vCPUs (AMD EPYC).", "Our DFT code, HSEsol DFPT permittivity and Born charges with their ground state (36 atoms, 12 k-points, spin-polarised): 41 min on 32 vCPUs (Intel Xeon).", "Together these used 70 vCPU-hours."]}}